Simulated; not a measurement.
{"formula": "NaLiGe2F6", "space_group": "C2/c", "property": "orbital make-up of the electronic states", "method": {"name": "r²SCAN, with Löwdin's projections of the states", "program": "our DFT code", "known_error": "In our tests on 61 crystals, our DFT code and VASP agreed within 0.05 eV on a centre and 1 point on a share nine times in ten, but another choice of orbitals often changes a share by 10 to 60% of itself, and typically moves a centre by 0.1 eV, or by 0.3 for an early metal's d and 0.7 for a metal's p."}, "notes": ["Our DFT code projects the states on free atoms' orbitals, made orthogonal by Löwdin's method, and our own script averages over energy, so counts and shares are approximate.", "A shell's centre is the mean energy of the middle 80% of its filled states, over all its element's atoms, and its marks are the means around their 10% and 90% points. Its count includes its share of the bonds, so a formally empty shell has one too.", "What a shell has below the lowest energy that is counted, as in the 2s bands of N, O and F, is left out, so its count can be short.", "Energies are from the valence-band top, and states are counted down to −12 eV, or −17 for Ge 4s. A shell may have gaps between its marks, so its centre is a mean and needn't be a level. Weight in a distant band can pull a mark far out, and the centre too.", "The shares of the highest filled and the lowest empty state are means over any states that are degenerate with them. Those within 0.3 eV can differ, since a flatter band nearby can outweigh that state.", "The rest of the states lies in shells that aren't named, such as most elements' outer s, or in no orbital, as between the atoms. Most metals' empty p shells aren't projected on, so their neighbours' counts and shares take in part of that weight.", "The remaining notes are on the crystal's structure and ground state.", "The gap of a halide in r²SCAN is typically 25 to 35% too narrow, by our tests."], "values": {"filled_shells": {"Ge 4s": {"electrons_per_atom": 1.6, "centre_eV": -3.89, "lower_mark_eV": -8.0, "upper_mark_eV": -0.1}, "Ge 4p": {"electrons_per_atom": 1.0, "centre_eV": -3.4, "lower_mark_eV": -5.3, "upper_mark_eV": -0.3}, "F 2p": {"electrons_per_atom": 5.6, "centre_eV": -4.13, "lower_mark_eV": -6.1, "upper_mark_eV": -2.9}}, "shares_within_0.3_eV_of_the_valence_band_top_percent": {"Ge 4s": 49, "F 2p": 31, "Ge 4p": 17, "the rest": 3}, "shares_within_0.3_eV_of_the_conduction_band_bottom_percent": {"Ge 4p": 69, "F 2p": 12, "Ge 4s": 1, "the rest": 18}, "shares_of_the_highest_filled_state_percent": {"Ge 4s": 50, "F 2p": 32, "Ge 4p": 17, "the rest": 1}, "shares_of_the_lowest_empty_state_percent": {"Ge 4p": 65, "F 2p": 12, "Ge 4s": 1, "the rest": 22}}, "structure": {"cell": {"a": 9.868, "b": 10.152, "c": 7.144, "beta": 118.2}, "sites": [["Na", "4e", 0, 0.054, 0.25], ["Li", "4e", 0, 0.7499, 0.25], ["Ge", "8f", 0.1802, 0.3718, 0.2575], ["F", "8f", 0.1034, 0.1229, 0.6582], ["F", "8f", 0.1319, 0.3489, 0.9781], ["F", "8f", 0.1859, 0.1913, 0.2931]], "relaxed_in": "r²SCAN", "starting_structure": "a calculated one from the Alexandria database"}, "ground_state": {"method": "r²SCAN", "program": "our DFT code", "energy_above_hull_meV_per_atom": 102, "magnetic_order": "none"}, "run_times": {"this_property": ["Our DFT code, r²SCAN single point with density of states (20 atoms, 4×4×4 k-mesh, 9×9×9 k-mesh for the density of states): 58 s on 16 vCPUs (Intel Xeon)."]}}